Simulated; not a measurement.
{"formula": "RhIrGe4", "space_group": "C2/c", "property": "optical response and colour of a metal", "method": {"name": "r²SCAN", "program": "dft", "known_error": "In our tests on 21 metals, its reflectance near 633 nm missed the measured one by 4 percentage points in the median, but by 19 to 28 in copper, TiN and AuAl₂, and in an earlier test by 38 in VN."}, "notes": ["The spectrum is that of independent particles, without local fields or spin–orbit coupling. The free electrons' damping isn't calculated, but taken as 0.1 eV. The transitions between bands are smeared by 0.1 eV, and their lifetimes, which would smooth peaks and dips, are left out.", "A reflectance is a flat surface's at normal incidence, and the colour is that of its mirror reflection in daylight. They and ε are means over polarisations. The film is free-standing and has that mean ε, and the sunlight is AM1.5G. The sphere is far smaller than the wavelength, and a value for a range is a mean over photon energy.", "The lowest plasmon is taken as the first energy at which ε₁ rises through zero with an ε₂ under 2, or under 5 if that zero is sharp. The strongest peak of energy loss can lie far higher. Over 8 eV ε₁ often grazes zero, so the plasmon can be many eV wide, and another zero could have counted. Its energy hasn't been tested against measurement."], "structure": {"cell": {"a": 8.343, "b": 8.343, "c": 7.215, "beta": 125.06}, "sites": [["Rh", "4e", 0, 0.1248, 0.25], ["Ir", "4e", 0, 0.625, 0.25], ["Ge", "8f", 0.1249, 0.1244, 0.9999], ["Ge", "8f", 0.1263, 0.3742, 0.4998]], "relaxed_in": "r²SCAN", "starting_structure": "a calculated one from the Alexandria database"}, "values": {"unscreened_plasma_energy_of_free_electrons_eV": 5.67, "least_unscreened_plasma_energy_over_polarisations_eV": 5.62, "polarisation_of_plasmon_and_onset": "none, as they are those of the mean ε", "lowest_plasmon_eV": 20.37, "interband_onset_eV": null, "reflectance_percent": {"450 nm": 47, "550 nm": 54, "633 nm": 63, "650 nm": 64}, "permittivity_at_633_nm": {"ε1": -8.5, "ε2": 15}, "interband_ε2": {"0.5 eV": 48, "0.75 eV": 31, "1 eV": 30, "1.25 eV": 32, "1.5 eV": 24, "2 eV": 14, "3 eV": 11, "5 eV": 9.4}, "plasmonic_quality_−ε1/ε2_at_633_nm": 0.57, "colour_CIELAB": {"L*": 79, "a*": 3, "b*": 8, "C*": 8}, "sunlight_absorbed_by_an_opaque_piece_percent": 35, "daylight_through_a_10_nm_film_percent": 32, "width_of_hyperbolic_range_eV": 0.0, "absorption_of_a_small_sphere_in_water_um2_per_um3": {"400 to 700 nm": 21, "700 to 1350 nm": 4.5}, "mean_interband_ε2_from_800_to_2500_nm": 32}, "ground_state": {"method": "r²SCAN", "program": "dft", "energy_above_hull_meV_per_atom": 73, "magnetic_order": "none"}, "notes_on_the_results": {"notes": ["The free electrons' plasma energy is 5.67 eV (5.8 nearly perpendicular to the ab plane, 5.6 along b and 5.6 at 6° from a). The mean ε₁ first rises through zero at 3.60 eV, but with an ε₂ of 7.8 that is too damped to count as a plasmon. The lowest zero that is sharp, or has little loss, is the plasmon at 20.37 eV.", "Up to 8 eV, the mean ε₂ of the transitions between bands has a local peak of 17 at 5.8 eV. It is already over 1 at 0.3 eV, the lowest energy that is looked at, so no onset is given. A clear window, in which it stays under 1 just above the plasmon, is looked for only where the plasmon lies under 5 eV.", "Between 0.5 and 5 eV, a small sphere of it in water absorbs with its most prominent peak at 4.36 eV, where its cross-section for each volume is 43 μm² per μm³ and ε is 1.5 + 6.9i for the polarisation that absorbs most. The sphere's plasmon needs ε₁ near −3.5 and a small ε₂.", "The remaining notes are on the crystal's structure and ground state.", "The crystal's structure is within 0.1 Å of space group I4_1/amd."]}, "run_times": {"this_property": ["r²SCAN single point with independent-particle optics (12 atoms, 288 k-points, 144-point k-mesh for the optics, 172 bands, k·p interpolation between the k-points): 2.0 min on 16 vCPUs (Intel Xeon)."]}}